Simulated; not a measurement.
{"formula": "CuPdTe4", "space_group": "P2/m", "property": "plasma frequency and Fermi velocity", "method": {"name": "r²SCAN+rVV10", "program": "The DFT code and BoltzTraP2 26.3.1", "known_error": "In our tests on 28 metals, its plasma frequencies missed the measured ones by 13% in the median and were mostly too high, most of all in the magnets Fe and FeSn, at 1.7 and 2.6 times the measured."}, "notes": ["BoltzTraP2 interpolated the bands from 2662 irreducible k-points. The sums over the Fermi surface are at 300 K, without spin–orbit coupling. The plasma frequency is Drude's, unscreened. All electrons are taken to have one mean free path λ, which isn't calculated. Correlations that make electrons heavier are left out."], "caution": "The crystal's structure or ground state is in some doubt; see the notes after the results.", "values": {"plasma_frequency_eV": 4.52, "rms_fermi_velocity_1e5_m_per_s": 6.11, "resistivity_times_mean_free_path_1e-16_ohm_m2": 15.8, "lowest_plasma_frequency_eV": 2.91, "highest_plasma_frequency_eV": 6.2, "resistivity_times_mean_free_path_along_best_axis_1e-16_ohm_m2": 9.23, "resistivity_times_mean_free_path_along_worst_axis_1e-16_ohm_m2": 30.2}, "structure": {"cell": {"a": 6.439, "b": 4.164, "c": 6.764, "beta": 119.49}, "sites": [["Cu", "1a", 0, 0, 0], ["Pd", "1f", 0, 0.5, 0.5], ["Te", "2m", 0.2379, 0, 0.444], ["Te", "2n", 0.2511, 0.5, 0.9541]], "relaxed_in": "r²SCAN+rVV10", "starting_structure": "a calculated one from the Alexandria database"}, "ground_state": {"method": "r²SCAN+rVV10", "program": "dft", "energy_above_hull_meV_per_atom": 74, "magnetic_order": "none"}, "notes_on_the_results": {"notes": ["The plasma frequency is 6.20 eV along a, 3.78 along b and 2.91 normal to the ab plane, with a root mean square of 4.52. On their own k-mesh, these sums have 0.55 states per eV and atom at the Fermi level.", "The resistivity times λ is 9.23 × 10⁻¹⁶ Ω m² along a, 20.6 along b and 30.2 normal to the ab plane, with a harmonic mean of 15.8.", "The remaining notes are on the crystal's structure and ground state.", "Another structure of this formula, one from Alexandria in space group P2/m too but with its atoms arranged differently, lies 56 meV per atom below the crystal."]}, "run_times": {"this_property": ["r²SCAN+rVV10 single point with band energies, 8 runs (6 atoms, 288 k-points): from 9 s (bands at 320 k-points) to 27 s (bands at 1,331 k-points) on 16 vCPUs (Intel Xeon), summing to 2.0 min.", "BoltzTraP2, band interpolation and Boltzmann transport, 4 runs (6 atoms): from 5 s (5 bands, 145 irreducible k-points) to 30 s (6 bands, 2,662 irreducible k-points) on 4 vCPUs (Intel Xeon), summing to 49 s.", "Together these used 35 vCPU-minutes."]}}